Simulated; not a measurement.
{"formula": "C15H16N2O5", "space_group": "P2_1", "property": "orbital make-up of the electronic states", "method": {"name": "r²SCAN+rVV10, with Löwdin's projections of the states", "program": "our DFT code", "known_error": "In our tests on 61 crystals, our DFT code and VASP agreed within 0.05 eV on a centre and 1 point on a share nine times in ten, but another choice of orbitals often changes a share by 10 to 60% of itself, and typically moves a centre by 0.1 eV, or by 0.3 for an early metal's d and 0.7 for a metal's p."}, "notes": ["Our DFT code projects the states on free atoms' orbitals, made orthogonal by Löwdin's method, and our own script averages over energy, so counts and shares are approximate.", "A shell's centre is the mean energy of the middle 80% of its filled states, over all its element's atoms, and its marks are the means around their 10% and 90% points. Its count includes its share of the bonds, so a formally empty shell has one too.", "What a shell has below the lowest energy that is counted, as in the 2s bands of N, O and F, is left out, so its count can be short.", "Energies are from the valence-band top, and states are counted down to −12 eV. A shell may have gaps between its marks, so its centre is a mean and needn't be a level. Weight in a distant band can pull a mark far out, and the centre too.", "The shares of the highest filled and the lowest empty state are means over any states that are degenerate with them. Those within 0.3 eV can differ, since a flatter band nearby can outweigh that state.", "The rest of the states lies in shells that aren't named, such as most elements' outer s, or in no orbital, as between the atoms.", "The remaining notes are on the crystal's structure and ground state.", "In a crystal of molecules, the gap in r²SCAN+rVV10 was typically 35 to 45% narrower than by G₀W₀ in our tests."], "values": {"filled_shells": {"C 2p": {"electrons_per_atom": 2.8, "centre_eV": -4.69, "lower_mark_eV": -9.3, "upper_mark_eV": -0.8}, "H 1s": {"electrons_per_atom": 0.6, "centre_eV": -6.03, "lower_mark_eV": -9.8, "upper_mark_eV": -2.7}, "O 2p": {"electrons_per_atom": 4.5, "centre_eV": -3.76, "lower_mark_eV": -8.1, "upper_mark_eV": -1.2}, "N 2p": {"electrons_per_atom": 2.9, "centre_eV": -7.94, "lower_mark_eV": -9.6, "upper_mark_eV": -5.1}}, "shares_within_0.3_eV_of_the_valence_band_top_percent": {"C 2p": 71, "O 2p": 27, "the rest": 1}, "shares_within_0.3_eV_of_the_conduction_band_bottom_percent": {"O 2p": 44, "N 2p": 27, "C 2p": 26, "the rest": 3}, "shares_of_the_highest_filled_state_percent": {"C 2p": 77, "O 2p": 22, "the rest": 1}, "shares_of_the_lowest_empty_state_percent": {"O 2p": 45, "N 2p": 27, "C 2p": 23, "H 1s": 1, "the rest": 4}}, "structure": {"cell": {"a": 5.797, "b": 6.66, "c": 17.794, "beta": 95.37}, "sites": [["C", "2a", -0.0024, 0, 0.1625], ["C", "2a", 0.1118, 0.6051, 0.7163], ["C", "2a", 0.1067, 0.0524, 0.3176], ["C", "2a", 0.122, 0.898, 0.449], ["C", "2a", 0.1254, 0.32, 0.5666], ["C", "2a", 0.1663, 0.5783, 0.7934], ["C", "2a", 0.1631, 0.0844, 0.4009], ["C", "2a", 0.2152, 0.9455, 0.1957], ["C", "2a", 0.2618, 0.0636, 0.8584], ["C", "2a", 0.2692, 0.9712, 0.273], ["C", "2a", 0.288, 0.075, 0.7823], ["C", "2a", 0.3254, 0.4342, 0.1946], ["C", "2a", 0.3496, 0.4259, 0.1181], ["C", "2a", 0.4422, 0.9888, 0.9074], ["C", "2a", 0.4933, 0.007, 0.7555], ["H", "2a", 0.0429, 0.4834, 0.8977], ["H", "2a", 0.0548, 0.2048, 0.42], ["H", "2a", 0.1047, 0.114, 0.8807], ["H", "2a", 0.1531, 0.9378, 0.5086], ["H", "2a", 0.1501, 0.1352, 0.7434], ["H", "2a", 0.1681, 0.3824, 0.2167], ["H", "2a", 0.2381, 0.6708, 0.6822], ["H", "2a", 0.2123, 0.3686, 0.0785], ["H", "2a", 0.2593, 0.6803, 0.3808], ["H", "2a", 0.2748, 0.6176, 0.4719], ["H", "2a", 0.3356, 0.6208, 0.8195], ["H", "2a", 0.3437, 0.131, 0.4132], ["H", "2a", 0.3439, 0.888, 0.1608], ["H", "2a", 0.3814, 0.0652, 0.6522], ["H", "2a", 0.442, 0.9343, 0.2982], ["H", "2a", 0.4574, 0.7953, 0.4415], ["O", "2a", 0.1528, 0.1569, 0.6012], ["O", "2a", 0.2124, 0.9987, 0.0058], ["O", "2a", 0.2841, 0.4272, 0.5434], ["O", "2a", 0.4204, 0.444, 0.9681], ["O", "2a", 0.4777, 0.5091, 0.3191], ["N", "2a", 0.2887, 0.7363, 0.4345], ["N", "2a", 0.4093, 0.9765, 0.9868]], "relaxed_in": "r²SCAN+rVV10", "starting_structure": "a measured one from the Crystallography Open Database"}, "ground_state": {"method": "r²SCAN+rVV10", "program": "our DFT code", "energy_above_hull_meV_per_atom": 249, "magnetic_order": "none"}, "notes_on_the_results": {"notes": ["The remaining notes are on the crystal's structure and ground state.", "Its volume ends 6% smaller than in the measured structure from which it began. The calculation leaves out thermal and zero-point expansion."]}, "run_times": {"this_property": ["Our DFT code, r²SCAN+rVV10 single point with density of states (76 atoms, 60 k-points, 360-point k-mesh for the density of states): 4.7 min on 16 vCPUs (AMD EPYC)."]}}